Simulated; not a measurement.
{"formula": "V4O3F9", "space_group": "P1", "property": "refractive index and optical absorption", "method": {"name": "r²SCAN+U by independent particles, moved to HSE06's gap, without excitons, local fields, phonons or spin–orbit coupling", "program": "dft", "known_error": "We have no test on magnets, and in our tests on 54 other crystals with direct gaps over 1.2 eV, it missed the refractive index measured below the gap by 3% on average."}, "notes": ["In a magnet one shift for all transitions is crude, and those within an ion's own shell, which colour many such crystals, are missing.", "The onsets share the error of HSE06's gap. In our tests on seven magnetic oxides of Ti or V, HSE06's gap was 0.9 to 2.2 eV wider than the measured one.", "Coordinates of k are in the reciprocal axes of the conventional cell.", "The remaining notes are on the crystal's structure and ground state.", "In our tests on five chlorides and bromides, the gap in r²SCAN with a U was up to 1.5 eV too narrow. We have tested no fluoride, whose gap may be several eV too narrow.", "r²SCAN+U can choose the wrong magnetic order, or give one to a crystal that really has none."], "caution": "The crystal's structure or ground state is in some doubt; see the notes after the results.", "structure": {"cell": {"a": 5.137, "b": 5.284, "c": 8.927, "alpha": 73.42, "beta": 89.51, "gamma": 61.31}, "sites": [["V", "1a", 0, 0, 0], ["V", "1a", 0.2362, 0.4783, 0.7511], ["V", "1a", 0.4998, 0.9803, 0.4892], ["V", "1a", 0.7612, 0.5252, 0.2491], ["O", "1a", 0.096, 0.2627, 0.834], ["O", "1a", 0.5383, 0.7654, 0.3791], ["O", "1a", 0.9044, 0.7379, 0.1642], ["F", "1a", 0.0297, 0.7693, 0.865], ["F", "1a", 0.0707, 0.253, 0.431], ["F", "1a", 0.4188, 0.7372, 0.0796], ["F", "1a", 0.4242, 0.7473, 0.6732], ["F", "1a", 0.4706, 0.2476, 0.6206], ["F", "1a", 0.5693, 0.2688, 0.3318], ["F", "1a", 0.583, 0.263, 0.919], ["F", "1a", 0.9269, 0.7613, 0.5723], ["F", "1a", 0.9717, 0.2263, 0.1383]], "relaxed_in": "r²SCAN+U (U = 1 eV on V)", "starting_structure": "a calculated one from the Alexandria database"}, "values": {"refractive_index_at_long_wavelengths": 1.92, "electronic_permittivity": 3.69, "refractive_index_at_589_nm": 2.08, "refractive_index_at_589_nm_by_polarisation": {"at 46° from a": 1.71, "at 33° from c": 2.0, "at 44° from a": 2.45}, "birefringence_at_long_wavelengths": 0.521, "birefringence_at_589_nm": 0.736, "abbe_number": null, "onset_of_direct_absorption_at_1_per_μm_eV": 2.76, "onset_above_band_gap_eV": 0.16, "onset_of_direct_absorption_at_10_per_μm_eV": 2.92, "direct_absorption_at_589_nm_per_μm": 0, "efficiency_of_an_ideal_solar_cell_0.5_μm_thick_by_direct_absorption_percent": 7.2}, "ground_state": {"method": "r²SCAN+U", "program": "dft", "energy_above_hull_meV_per_atom": 1, "magnetic_order": "ferromagnetic", "kind_of_order_is_decided_in_this_method": false}, "notes_on_the_results": {"notes": ["Every transition is moved up by 1.27 eV, which makes the least direct gap 2.72 eV, as in HSE06. The band gap in HSE06 is 2.59 eV, and without phonons nothing is absorbed between the two.", "The transition across r²SCAN+U's least direct gap, at the zone-boundary point k = (0.5, 0.5, 0.5), is forbidden or nearly so: its Kane energy 2|p|²/m is under 0.01 eV. No transition at that point up to 3.0 eV higher has a mean Kane energy of 1 eV.", "Some polarisation reaches 1 per μm at 2.73 eV, and at 2.91 eV all of them do, a spread of 0.19 eV. The first polarisation lies at 45° from b and the last at 48° from b, 83° apart.", "Up to 10 eV, the mean ε₂, smoothed by 0.1 eV, has peaks of 5.3 at 3.3 eV, 3.6 at 7.0 eV and 3.1 at 8.7 eV.", "The mean index rises by 0.2145 from 656 to 486 nm, for an Abbe number of 5.0, which doesn't count, since the crystal absorbs at or near those wavelengths.", "Sunlight (AM1.5G) offers 5.1 mA/cm² above the band gap of 2.59 eV, of which a film 500 nm thick on a mirror, with no reflection at its front, absorbs 3.4 by direct transitions. With only the radiative loss of a perfect absorber with that gap, a film's efficiency would be 7.2%.", "The remaining notes are on the crystal's structure and ground state.", "The magnetic order is undecided, since the lowest states are too close to rank with confidence."]}, "run_times": {"this_property": ["HSE06 single point with band energies (16 atoms, 32 k-points, bands at 1 k-point, spin-polarised): 59 s on 16 vCPUs (AMD EPYC).", "r²SCAN+U single point with independent-particle optics (16 atoms, 192 k-points, 96-point k-mesh for the optics, 135 bands, k·p interpolation between the k-points, spin-polarised): 66 s on 16 vCPUs (AMD EPYC).", "r²SCAN+U single point with independent-particle optics (16 atoms, 192 k-points, 1 k-point for the optics, 41 empty bands, spin-polarised): 3.2 min on 16 vCPUs (Intel Xeon).", "Together these used 84 vCPU-minutes."]}}